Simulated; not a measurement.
{"formula": "LaNbPO", "space_group": "P4/nmm", "property": "plasma frequency and Fermi velocity", "method": {"name": "r²SCAN", "program": "The DFT code and BoltzTraP2 26.3.1", "known_error": "In our tests on 28 metals, its plasma frequencies missed the measured ones by 13% in the median and were mostly too high, most of all in the magnets Fe and FeSn, at 1.7 and 2.6 times the measured."}, "notes": ["BoltzTraP2 interpolated the bands from 2176 irreducible k-points. The sums over the Fermi surface are at 300 K, without spin–orbit coupling. The plasma frequency is Drude's, unscreened. All electrons are taken to have one mean free path λ, which isn't calculated. Correlations that make electrons heavier are left out."], "structure": {"origin_choice": 2, "cell": {"a": 4.046, "c": 9.265}, "sites": [["La", "2c", 0.25, 0.25, 0.367], ["Nb", "2a", 0.75, 0.25, 0], ["P", "2c", 0.25, 0.25, 0.8289], ["O", "2b", 0.75, 0.25, 0.5]], "relaxed_in": "r²SCAN", "starting_structure": "a calculated one from the Open Quantum Materials Database"}, "values": {"plasma_frequency_eV": 3.18, "rms_fermi_velocity_1e5_m_per_s": 4.02, "resistivity_times_mean_free_path_1e-16_ohm_m2": 24.1, "lowest_plasma_frequency_eV": 0.6, "highest_plasma_frequency_eV": 3.87, "resistivity_times_mean_free_path_along_best_axis_1e-16_ohm_m2": 16.6, "resistivity_times_mean_free_path_along_worst_axis_1e-16_ohm_m2": 277}, "ground_state": {"method": "r²SCAN", "program": "dft", "energy_above_hull_meV_per_atom": 65, "magnetic_order": "none"}, "notes_on_the_results": {"notes": ["The plasma frequency is 3.87 eV in the ab plane and 0.60 along c, with a root mean square of 3.18. On their own k-mesh, these sums have 0.45 states per eV and atom at the Fermi level.", "The resistivity times λ is 16.6 × 10⁻¹⁶ Ω m² in the ab plane and 277 along c, with a harmonic mean of 24.1."]}, "run_times": {"this_property": ["r²SCAN single point with band energies, 2 runs (8 atoms, 294 k-points): 13 s (bands at 60 k-points) and 15 s (bands at 135 k-points) on 4 vCPUs (AMD EPYC).", "r²SCAN single point with band energies, 7 runs (8 atoms, 294 k-points): from 8 s (bands at 320 k-points) to 25 s (bands at 2,176 k-points) on 16 vCPUs (AMD EPYC), summing to 88 s.", "BoltzTraP2, band interpolation and Boltzmann transport, 5 runs (8 atoms, 4 bands): from 4 s (60 irreducible k-points) to 46 s (2,176 irreducible k-points) on 4 vCPUs (AMD EPYC), summing to 69 s.", "Together these used 30 vCPU-minutes."]}}